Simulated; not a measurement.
{"formula": "ZnBrCl", "space_group": "Cmc2_1", "property": "relaxed structure and formation energy", "method": {"name": "r²SCAN+rVV10", "program": "dft", "known_error": "On layered crystals in our tests, it missed measured formation enthalpies by 0.08 eV per atom and volumes by 1.9% on average. Its competing phases and elements may have used any of our builds. Put on one zero, their energies agreed within 0.13 meV per atom in nine of ten, but about one magnetic run in fifty ended in another state."}, "notes": ["The hull is built from a list of measured and predicted phases of these elements, in the same method. Most of those were relaxed by a learned potential and then loosely by DFT, which in a few left the potential's cell as it was.", "The formation energy is relative to hcp Zn, solid Br₂ and Cl₂ molecules.", "The gap of a halide in r²SCAN+rVV10 is typically 25 to 35% too narrow, by our tests."], "caution": "Some of these results are doubtful; see the notes after them.", "structure": {"cell": {"a": 3.799, "b": 14.232, "c": 5.986}, "sites": [["Zn", "4a", 0, 0.0815, 0], ["Br", "4a", 0, 0.3278, 0.3805], ["Cl", "4a", 0, 0.0697, 0.3811]], "relaxed_in": "r²SCAN+rVV10", "before_relaxation": {"source": "a calculated one from the Alexandria database", "space_group": "P2_1", "cell": {"a": 3.879, "b": 6.292, "c": 7.873, "beta": 103.27}, "sites": [["Zn", "2a", 0.0705, 0, 0.1499], ["Br", "2a", 0.3496, 0.3914, 0.6782], ["Cl", "2a", 0.0593, 0.368, 0.1294]]}}, "values": {"formation_energy_eV_per_atom": -1.215, "energy_above_hull_meV_per_atom": 3, "cohesive_energy_eV_per_atom": 2.71, "band_gap_eV": 4.13, "gap_is_direct": true, "least_direct_gap_eV": 4.13, "density_g_per_cm3": 3.71, "volume_Å3_per_atom": 26.97, "magnetic_order": "none", "dimensions_of_bonding": 2, "is_polar": true, "nearest_neighbours_Å": {"Zn–Cl": 2.27, "Zn–Br": 2.41}, "neighbours": {"Zn": "2 Cl at 2.27 and 2.29 Å and 2 Br at 2.41 Å [ZnCl₂Br₂ tetrahedron, angles 104 to 115°]", "Br": "2 Zn at 2.41 Å (104° apart)", "Cl": "2 Zn at 2.27 and 2.29 Å (113° apart)"}, "shortest_distances_of_other_pairs_Å": {"Zn–Zn": 3.79}, "lowest_mixture_of_other_formulas": [{"formula": "ZnBr2", "space_group": "I4_1/acd", "share_of_atoms": 0.5, "formation_energy_eV_per_atom": -1.011, "structure_is_from": "the Materials Project"}, {"formula": "ZnCl2", "space_group": "P4_2/nmc", "share_of_atoms": 0.5, "formation_energy_eV_per_atom": -1.424, "structure_is_from": "the Materials Project"}], "energy_above_that_mixture_meV_per_atom": 3}, "notes_on_the_results": {"notes": ["DFT reaches this structure both by itself and after a learned potential has taken the relaxation's first steps. No distortion of lower symmetry was looked for, except any that an order of spins or orbitals brings, so the crystal may be unstable against one.", "The crystal's relaxation began in space group P2_1 with 6 atoms in the primitive cell, and ended within 0.03 Å of the higher symmetry of space group Cmc2_1.", "Through its 2 Br and 2 Cl, Zn shares corners with 4 Zn (Zn–Cl/Br–Zn 104 to 113°).", "The strongest bonds, judged by their lengths, form layers, and the shortest contact between those is Br–Cl at 3.67 Å.", "Learned potentials relaxed some other structures of this formula and put them higher, and DFT didn't calculate them, so one may still be lower.", "No moments survive from a start with parallel spins.", "The band gap is direct, at Γ."]}, "run_times": {"relaxation_and_ground_state": ["The learned potential PET-MAD, first guess at the structure, which DFT may not use (6 atoms): 12 s on 4 vCPUs (Intel Xeon).", "r²SCAN+rVV10 single point, 2 runs (6 atoms, spin-polarised): 12 s (48 k-points) and 13 s (54 k-points) on 4 vCPUs (AMD EPYC).", "r²SCAN+rVV10 relaxation, 3 runs (6 atoms): from 10 s (54 k-points, 4 steps) to 21 s (48 k-points, 8 steps) on 4 vCPUs (AMD EPYC), summing to 44 s.", "r²SCAN+rVV10 relaxation (6 atoms, 240 k-points, 2 steps): 7 s on 16 vCPUs (AMD EPYC).", "r²SCAN+rVV10 single point with band energies, 2 runs (6 atoms, 60 k-points): 7 s (bands at 5 k-points) and 14 s (bands at 138 k-points) on 4 vCPUs (AMD EPYC).", "Together these used 8.7 vCPU-minutes."]}}